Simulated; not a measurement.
{"formula": "Ag3PdF7", "space_group": "Cm", "property": "surface energy and band edges", "of": {"face": "(1 1 -1)", "terminations": ["half a plane of Ag, with F at 0.38 Å beneath it as cut", "half a plane of Ag, with F at 1.06 Å beneath it as cut"]}, "method": {"name": "r²SCAN on a slab", "program": "dft"}, "notes": ["The cut leaves half of one plane on each side, and a face that ends in a whole plane can have very different values.", "The cut breaks 10.2 Ag–F (2.24 to 2.53 Å) bonds per nm², besides 8.8 Ag–F (2.60 to 2.70 Å) contacts, for the two new faces together.", "The slab's two sides differ, so its energy and stress are their means, and any pair of numbers is in the order of the terminations.", "The slab is bare and stoichiometric. A learned potential (PET-OMat) chose its cut.", "The remaining notes are on the crystal's structure and ground state.", "r²SCAN puts Cu's and Ag's filled d levels too high, so such a compound's gap is typically 1 to 2 eV too narrow, and can close."], "caution": "Some of these results are doubtful; see the notes after them.", "structure": {"cell": {"a": 7.78, "b": 7.771, "c": 5.798, "beta": 118.3}, "sites": [["Ag", "2a", 0, 0, 0], ["Ag", "4b", 0.0012, 0.2366, 0.406], ["Pd", "2a", 0.4944, 0, -0.0852], ["F", "2a", 0.3564, 0, 0.1218], ["F", "2a", 0.6437, 0, 0.7268], ["F", "2a", 0.98, 0, 0.602], ["F", "4b", 0.1586, 0.3161, 0.1444], ["F", "4b", 0.3318, 0.1788, 0.6825]], "relaxed_in": "r²SCAN", "starting_structure": "a calculated one from the Alexandria database", "slab": {"atoms": 110, "thickness_A": 22.6, "surface_cell": {"a": 5.5, "b": 12.55, "gamma": 82.6}}}, "values": {"mean_surface_energy_J_per_m2": null, "ionisation_energy_eV": null, "electron_affinity_eV": null}, "ground_state": {"method": "r²SCAN", "program": "dft", "energy_above_hull_meV_per_atom": 29, "magnetic_order": "none"}, "notes_on_the_results": {"notes": ["As cut, the slab has an electric field inside, from a polar cut or from charge that passes between its sides, and it wasn't relaxed. Another termination of this face needn't have one. Such a field tilts a slab's levels, and makes its energy depend on its thickness. So its figures are unreliable, and none is given as a value.", "The remaining notes are on the crystal's structure and ground state.", "The crystal's relaxation moved far from the starting structure."], "on_the_method": {"known_error": "None applies, since it gives no value."}}, "run_times": {"this_property": ["The learned potential PET-OMat, first guess at the structure, which DFT may not use (11 atoms): 10 s on 4 vCPUs (AMD EPYC).", "The learned potential PET-OMat, screening and relaxations of candidate slabs, 4 runs (at most 128 atoms): from 2.9 min (1 face) to 13 min (13 faces) on 16 vCPUs (AMD EPYC), summing to 24 min.", "r²SCAN single point, 25 runs: from 18 s (22 atoms, 144 k-points) to 13 min (110 atoms, 50 k-points, cell with vacuum) on 16 vCPUs, summing to 56 min.", "r²SCAN single point, 5 runs: from 53 s (11 atoms, 200 k-points) to 69 s (11 atoms, 240 k-points) on 4 vCPUs (Intel Xeon), summing to 5.1 min.", "r²SCAN relaxation in a fixed cell, 6 runs (cell with vacuum): from 37 s (33 atoms, 20 k-points, 8 steps) to 2.2 min (66 atoms, 12 k-points, 4 steps) on 16 vCPUs, summing to 8.0 min.", "r²SCAN single point with band energies, 3 runs (cell with vacuum): from 57 s to 2.0 min (both of those: 44 atoms, 30 k-points, bands at 38 k-points) on 16 vCPUs, summing to 4.8 min.", "r²SCAN single point with band energies, 2 runs (11 atoms, bands at 1 k-point): 21 s (100 k-points) and 26 s (128 k-points) on 4 vCPUs (Intel Xeon).", "HSE06 single point with band energies (11 atoms, 100 k-points, bands at 6 k-points): 23 s on 16 vCPUs (AMD EPYC).", "HSE06 single point, 3 runs (9 k-points, cell with vacuum): from 44 s (33 atoms) to 2.9 min (44 atoms) on 16 vCPUs, summing to 5.4 min.", "Together these used 27 vCPU-hours.", "These runs were for 7 cuts of its faces together."]}}